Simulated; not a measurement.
{"series": "Exchange of X in Ir(cod)X with NH3, in the gas", "what_changes": "the ligand X", "about": "These values are gathered from the members' own records, and the series may have further members that aren't given here. A pair of members is compared in the methods that have both. The methods disagree on it if two put it in opposite orders, each by more than any stated margin, and it's otherwise too close to tell if one is within that margin. Signs are counted likewise. A percentage is null where the mean size is within the margin. Agreement between methods doesn't show that they're right.", "quantities": [{"quantity": "the reaction's enthalpy at 298 K, in kJ/mol", "methods_and_checks": ["Single points, in Gaussian bases, on PBE0-D3(BJ) structures, with shared vibrational and spin–orbit terms. CCSD(T) is in a triple-zeta basis, with MP2's correction to quadruple zeta. A member may never have been made. The check that follows covers only the members that are marked as within it. On 30 measured exchange enthalpies (nearly all the mean, per ligand, of replacing all of a centre's halides, methyls or hydrides with HF or water), ωB97M-V is off by a mean of 5 kJ/mol (11%), and passes the marks that were set beforehand."], "members": [{"member": "IrCp(cod) (X = Cp)", "note": "By the learned potential, Ir(NH2)(cod) has a rearranged form, with 1 C–H bond broken, that is about 12 kJ/mol lower. The values are for the intact form.", "ωB97M-V": 232.5, "PBE0-D3(BJ)": 223.0, "r²SCAN-D4": 208.2, "ωB97M(2)": 250.2, "CCSD(T)": 226.2}, {"member": "Ir(MeCp)(cod) (X = MeCp, methylcyclopentadienyl)", "note": "By the learned potential, Ir(NH2)(cod) has a rearranged form, with 1 C–H bond broken, that is about 12 kJ/mol lower. The values are for the intact form.", "ωB97M-V": 234.8, "PBE0-D3(BJ)": 224.2, "r²SCAN-D4": 209.2, "ωB97M(2)": 253.6, "CCSD(T)": 229.8}, {"member": "Ir(EtCp)(cod) (X = EtCp, ethylcyclopentadienyl)", "note": "By the learned potential, Ir(NH2)(cod) has a rearranged form, with 1 C–H bond broken, that is about 12 kJ/mol lower. The values are for the intact form.", "ωB97M-V": 238.5, "PBE0-D3(BJ)": 227.6, "r²SCAN-D4": 211.7, "ωB97M(2)": 257.5, "CCSD(T)": 233.4}, {"member": "Ir(C5Me5)(cod) (X = C5Me5, pentamethylcyclopentadienyl)", "note": "Without the double hybrid the functionals' values of the barrier still span 46 kJ/mol, and no CCSD(T) decides between them. Its own record has more doubts.", "ωB97M-V": 250.9, "PBE0-D3(BJ)": 238.7, "r²SCAN-D4": 221.4, "ωB97M(2)": 272.5}, {"member": "Ir(allyl)(cod) (X = allyl, allyl)", "note": "By the learned potential, Ir(NH2)(cod) has a rearranged form, with 1 C–H bond broken, that is about 12 kJ/mol lower. The values are for the intact form.", "ωB97M-V": 108.8, "PBE0-D3(BJ)": 110.2, "r²SCAN-D4": 107.8, "ωB97M(2)": 120.0, "CCSD(T)": 106.7}, {"member": "IrCl(cod) (X = Cl)", "note": "By the learned potential, Ir(NH2)(cod) has a rearranged form, with 1 C–H bond broken, that is about 12 kJ/mol lower. The values are for the intact form.", "ωB97M-V": 112.3, "PBE0-D3(BJ)": 113.8, "r²SCAN-D4": 112.5, "ωB97M(2)": 112.3, "CCSD(T)": 110.2}, {"member": "Ir(acac)(cod) (X = acac, acetylacetonato)", "note": "By the learned potential, Ir(NH2)(cod) has a rearranged form, with 1 C–H bond broken, that is about 12 kJ/mol lower. The values are for the intact form.", "ωB97M-V": 183.4, "PBE0-D3(BJ)": 170.4, "r²SCAN-D4": 177.8, "ωB97M(2)": 192.1, "CCSD(T)": 184.1}, {"member": "Ir(hfac)(cod) (X = hfac, hexafluoroacetylacetonato)", "note": "By the learned potential, Ir(NH2)(cod) has a rearranged form, with 1 C–H bond broken, that is about 12 kJ/mol lower. The values are for the intact form.", "ωB97M-V": 199.4, "PBE0-D3(BJ)": 188.5, "r²SCAN-D4": 197.1, "ωB97M(2)": 208.0}, {"member": "Ir(thd)(cod) (X = thd, 2,2,6,6-tetramethyl-3,5-heptanedionato)", "note": "By the learned potential, Ir(NH2)(cod) has a rearranged form, with 1 C–H bond broken, that is about 12 kJ/mol lower. The values are for the intact form.", "ωB97M-V": 183.6, "PBE0-D3(BJ)": 170.9, "r²SCAN-D4": 177.8, "ωB97M(2)": 193.4}, {"member": "Ir(Me-amd)(cod) (X = Me-amd, N,N'-dimethylacetamidinato)", "note": "By the learned potential, Ir(NH2)(cod) has a rearranged form, with 1 C–H bond broken, that is about 12 kJ/mol lower. The values are for the intact form.", "ωB97M-V": 153.6, "PBE0-D3(BJ)": 150.6, "r²SCAN-D4": 149.1, "ωB97M(2)": 166.3, "CCSD(T)": 160.3}, {"member": "Ir(iPr-amd)(cod) (X = iPr-amd, N,N'-diisopropylacetamidinato)", "note": "By the learned potential, Ir(NH2)(cod) has a rearranged form, with 1 C–H bond broken, that is about 12 kJ/mol lower. The values are for the intact form.", "ωB97M-V": 159.6, "PBE0-D3(BJ)": 153.0, "r²SCAN-D4": 149.5, "ωB97M(2)": 173.5}], "agreement": {"margin": 4.0, "all methods": {"on_each_member's_sign": {"agree": 11, "disagree": 0}, "on_each_pair's_order": {"agree": 49, "disagree": 1, "too_close_to_tell": 5}}, "PBE0-D3(BJ) against ωB97M-V": {"on_each_member's_sign": {"agree": 11, "disagree": 0}, "on_each_pair's_order": {"agree": 50, "disagree": 0, "too_close_to_tell": 5}, "mean_difference": -7.86, "mean_absolute_difference_as_percent_of_the_mean_size": 4.5, "mean_absolute_difference_in_changes_between_members_as_percent_of_their_mean_size": 10.3}, "r²SCAN-D4 against ωB97M-V": {"on_each_member's_sign": {"agree": 11, "disagree": 0}, "on_each_pair's_order": {"agree": 49, "disagree": 0, "too_close_to_tell": 6}, "mean_difference": -12.3, "mean_absolute_difference_as_percent_of_the_mean_size": 6.6, "mean_absolute_difference_in_changes_between_members_as_percent_of_their_mean_size": 22.6}, "ωB97M(2) against ωB97M-V": {"on_each_member's_sign": {"agree": 11, "disagree": 0}, "on_each_pair's_order": {"agree": 51, "disagree": 0, "too_close_to_tell": 4}, "mean_difference": 12.9, "mean_absolute_difference_as_percent_of_the_mean_size": 6.9, "mean_absolute_difference_in_changes_between_members_as_percent_of_their_mean_size": 12.2}, "CCSD(T) against ωB97M-V": {"on_each_member's_sign": {"agree": 7, "disagree": 0}, "on_each_pair's_order": {"agree": 18, "disagree": 0, "too_close_to_tell": 3}, "mean_difference": -1.89, "mean_absolute_difference_as_percent_of_the_mean_size": 2.2, "mean_absolute_difference_in_changes_between_members_as_percent_of_their_mean_size": 7.5}}}, {"quantity": "the saddle point's enthalpy over the separate reactants at 298 K, in kJ/mol", "methods_and_checks": ["Single points, in Gaussian bases, on PBE0-D3(BJ) structures, with shared vibrational and spin–orbit terms. CCSD(T) is in a triple-zeta basis, with MP2's correction to quadruple zeta. A member may never have been made. The check that follows covers only the members that are marked as within it. A check on 9 measured activation energies (of β-hydride elimination from alkyls of B, Al and Ga, and of the decay of SiH4, Si2H6 and GeH4) missed its marks, as only 5 gave a saddle in PBE0. With ωB97M-V added for such saddles, 9 of the same cases give one, and ωB97M-V is off by a mean of 10 kJ/mol (6.3%), and most on Si2H6, whose saddle lies under its products. Its changes between like molecules are 83% off, and too few are clear for a verdict. Any complex of the two reactants isn't calculated here. Where a Lewis acid meets a base such as NH3 or H2O, the barrier from their complex can be higher by 100 kJ/mol or more."], "members": [{"member": "IrCp(cod) (X = Cp)", "note": "PBE0-D3(BJ) gave no saddle here that could be followed down to both sides, so for this barrier the structures and vibrations of the saddle and the reactants are ωB97M-V's. In enthalpy the saddle lies below the separate products, so parting those takes more than this barrier. By the learned potential, Ir(NH2)(cod) has a rearranged form, with 1 C–H bond broken, that is about 12 kJ/mol lower. The values are for the intact form.", "ωB97M-V": 150.4, "PBE0-D3(BJ)": 127.4, "r²SCAN-D4": 104.9, "ωB97M(2)": 149.2, "CCSD(T)": 140.9}, {"member": "Ir(MeCp)(cod) (X = MeCp, methylcyclopentadienyl)", "note": "PBE0-D3(BJ) gave no saddle here that could be followed down to both sides, so for this barrier the structures and vibrations of the saddle and the reactants are ωB97M-V's. In enthalpy the saddle lies below the separate products, so parting those takes more than this barrier. By the learned potential, Ir(NH2)(cod) has a rearranged form, with 1 C–H bond broken, that is about 12 kJ/mol lower. The values are for the intact form.", "ωB97M-V": 149.1, "PBE0-D3(BJ)": 125.4, "r²SCAN-D4": 102.7, "ωB97M(2)": 148.5, "CCSD(T)": 140.7}, {"member": "Ir(EtCp)(cod) (X = EtCp, ethylcyclopentadienyl)", "note": "PBE0-D3(BJ) gave no saddle here that could be followed down to both sides, so for this barrier the structures and vibrations of the saddle and the reactants are ωB97M-V's. In enthalpy the saddle lies below the separate products, so parting those takes more than this barrier. By the learned potential, Ir(NH2)(cod) has a rearranged form, with 1 C–H bond broken, that is about 12 kJ/mol lower. The values are for the intact form.", "ωB97M-V": 151.4, "PBE0-D3(BJ)": 129.7, "r²SCAN-D4": 107.0, "ωB97M(2)": 150.5, "CCSD(T)": 142.6}, {"member": "Ir(C5Me5)(cod) (X = C5Me5, pentamethylcyclopentadienyl)", "note": "In enthalpy the saddle lies below the separate products, so parting those takes more than this barrier. Without the double hybrid the functionals' values of the barrier still span 46 kJ/mol, and no CCSD(T) decides between them. Its own record has more doubts.", "ωB97M-V": 191.2, "PBE0-D3(BJ)": 169.8, "r²SCAN-D4": 145.2, "ωB97M(2)": 190.8}, {"member": "Ir(allyl)(cod) (X = allyl, allyl)", "note": "In enthalpy the saddle lies below the separate products, so parting those takes more than this barrier. By the learned potential, Ir(NH2)(cod) has a rearranged form, with 1 C–H bond broken, that is about 12 kJ/mol lower. The values are for the intact form.", "ωB97M-V": 63.2, "PBE0-D3(BJ)": 45.4, "r²SCAN-D4": 33.9, "ωB97M(2)": 61.7, "CCSD(T)": 60.3}, {"member": "Ir(Me-amd)(cod) (X = Me-amd, N,N'-dimethylacetamidinato)", "note": "The saddle lies below the separate reactants, which first bind to each other. In enthalpy the saddle lies below the separate products, so parting those takes more than this barrier. By the learned potential, Ir(NH2)(cod) has a rearranged form, with 1 C–H bond broken, that is about 12 kJ/mol lower. The values are for the intact form.", "ωB97M-V": -8.4, "PBE0-D3(BJ)": -18.0, "r²SCAN-D4": -21.1, "ωB97M(2)": -7.9, "CCSD(T)": -7.8}, {"member": "Ir(iPr-amd)(cod) (X = iPr-amd, N,N'-diisopropylacetamidinato)", "note": "In enthalpy the saddle lies below the separate products, so parting those takes more than this barrier. By the learned potential, Ir(NH2)(cod) has a rearranged form, with 1 C–H bond broken, that is about 12 kJ/mol lower. The values are for the intact form.", "ωB97M-V": 11.5, "PBE0-D3(BJ)": 0.9, "r²SCAN-D4": -3.5, "ωB97M(2)": 12.4}], "agreement": {"margin": 4.0, "all methods": {"on_each_member's_sign": {"agree": 6, "disagree": 0, "too_close_to_tell": 1}, "on_each_pair's_order": {"agree": 18, "disagree": 0, "too_close_to_tell": 3}}, "PBE0-D3(BJ) against ωB97M-V": {"on_each_member's_sign": {"agree": 6, "disagree": 0, "too_close_to_tell": 1}, "on_each_pair's_order": {"agree": 18, "disagree": 0, "too_close_to_tell": 3}, "mean_difference": -18.3, "mean_absolute_difference_as_percent_of_the_mean_size": 17.6, "mean_absolute_difference_in_changes_between_members_as_percent_of_their_mean_size": 7.4}, "r²SCAN-D4 against ωB97M-V": {"on_each_member's_sign": {"agree": 6, "disagree": 0, "too_close_to_tell": 1}, "on_each_pair's_order": {"agree": 18, "disagree": 0, "too_close_to_tell": 3}, "mean_difference": -34.2, "mean_absolute_difference_as_percent_of_the_mean_size": 33.0, "mean_absolute_difference_in_changes_between_members_as_percent_of_their_mean_size": 18.6}, "ωB97M(2) against ωB97M-V": {"on_each_member's_sign": {"agree": 7, "disagree": 0}, "on_each_pair's_order": {"agree": 18, "disagree": 0, "too_close_to_tell": 3}, "mean_difference": -0.457, "mean_absolute_difference_as_percent_of_the_mean_size": 0.8, "mean_absolute_difference_in_changes_between_members_as_percent_of_their_mean_size": 1.1}, "CCSD(T) against ωB97M-V": {"on_each_member's_sign": {"agree": 5, "disagree": 0}, "on_each_pair's_order": {"agree": 7, "disagree": 0, "too_close_to_tell": 3}, "mean_difference": -5.8, "mean_absolute_difference_as_percent_of_the_mean_size": 5.8, "mean_absolute_difference_in_changes_between_members_as_percent_of_their_mean_size": 6.4}}}]}